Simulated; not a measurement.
{"material": "Im-3m Ra(110) on Fm-3m NiSi₂(110)", "family": "joints between two conductors", "design": {"substrate": "NiSi2", "film": "Ra", "fit": 1}, "method": "One abrupt interface between two stoichiometric slabs in vacuum, at 0 K, with the film strained to the substrate. Indices are on the axes of each space group's standard setting. Each crystal was relaxed beforehand in r²SCAN+rVV10 in VASP. The learned potential PET-MAD ranked its faces and endings, and with D3 chose the arrangement, and but for magnetic metals and some other magnets set the film's thinning and inner displacements and each slab's far face, which DFT holds as they are. r²SCAN+rVV10 in our DFT code (PAW, 480 eV, dipole correction) relaxed up to 6 Å on each side of the interface, and the same atoms of each slab alone, for up to three pairs of endings. The values are those of the pair with the highest work of separation less the cost of its two cuts, which is the potential's less what the bare slabs gain in DFT.", "check_against_measurements": {"summary": "The works were compared with published values for 30 pairs. The 6 pairs of solid elements, whose values rest on estimated surface energies, were 0.27 J/m² off (root mean square), but the 24 of a metal on a carbide, nitride or boride, mostly measured as liquid drops and then raised by 28% (the median by which the solid metals' calculated surface energies exceed their liquids' measured surface tensions), were 1.3 J/m² too high on average, and their differences hardly beat predicting none (1.15 against 1.26 J/m²). The work functions of 41 faces, nearly all of elements, were 0.31 eV off, and 0.11 eV too low on average. Works between other compounds, and the distance, are unchecked. About a fifth of the library was added after this comparison: most of its magnets, ordered alloys and semimetals, every crystal of over 24 atoms, and those with Pr, Nd or a noble gas.", "properties": {"work of separation": {"bar": "missed, with an error in a change of 1.18 J/m², against a bar of 0.45 and 1.44 for predicting no change", "least_change_taken_as_resolved": "1.45 J/m²"}, "contact potential": {"bar": "missed, with an error in a change of 0.41 eV, against a bar of 0.30 and 0.82 for predicting no change", "least_change_taken_as_resolved": "0.45 eV"}}}, "warnings": ["Nothing tests how far the two crystals would react in time, or whether this interface could be grown. Other faces, endings or oxygen contents can give very different values."], "substrate": {"formula": "NiSi2", "space_group": "Fm-3m", "lattice_lengths_A": [5.375, 5.375, 5.375], "face": "(110)", "cells_in_the_ending": 1, "outer_planes_before_relaxing": "NiSi₂, NiSi₂ at 1.9 Å", "on_the_relaxed_bare_face": "each element's outermost atom lies at a depth of 0.0 Å for Si and 0.1 Å for Ni", "bare_work_function_eV": 4.7}, "film": {"formula": "Ra", "space_group": "Im-3m", "lattice_lengths_A": [5.197, 5.197, 5.197], "face": "(110)", "cells_in_the_ending": 1, "outer_planes_before_relaxing": "Ra, Ra at 3.7 Å", "note": "The lattice lengths are the unstrained crystal's, and the bare levels the strained film's.", "bare_work_function_eV": 2.34}, "fit": "2 cells of Ra(110) on 2 of NiSi₂(110), with [001] along [001], in 40.9 Å² and 50 atoms; the film is strained by +3.4% and +3.4% in the plane and −0.9% along its normal", "values": {"work_of_separation_J_per_m2": 1.73, "shortest_distance_across_A": 2.98, "contact_potential_eV": -2.36}, "standard_errors": {}, "definitions": {"work_of_separation_J_per_m2": "The energy to part the interface into two relaxed slabs, with the film still strained.", "shortest_distance_across_A": "The shortest distance between an atom of the substrate and one of the film.", "contact_potential_eV": "The film's work function less the substrate's, on the bare faces that join."}, "search": ["the learned potential PET-MAD, with D3's dispersion, relaxed 32 placings, and has a work of separation of 1.68 J/m² for this one", "NiSi₂ ends, before relaxing and in one cell of its face, in NiSi₂, NiSi₂ at 1.9 Å"], "other_endings": [], "bonding": "shortest distance across 2.98 Å (Ra–Ni, the film's atom first); contacts within 1.17 times their covalent radii and 0.7 Å of both atoms' shortest: Ra–Ni 7.3 per nm² at 2.98–3.76 Å, Ra–Si 19.6 per nm² at 3.43–3.62 Å", "structure": {"cell_A": [[0.0, 5.375, 0.0], [-7.601, 0.0, 0.0], [0.0, 0.0, 38.4]], "symbols": "Ni Si Si Ni Si Si Ni Si Si Ni Si Si Ni Si Si Ni Si Si Ni Si Si Ni Si Si Ni Si Si Ni Si Si Ni Si Si Ni Si Si Ni Si Si Ni Si Si Ra Ra Ra Ra Ra Ra Ra Ra", "substrate_atoms": 42, "positions_from_the_learned_potential_A": [[-3.8, 0.0, 6.63], [-1.9, 1.43, 6.52], [-1.9, 3.95, 6.52], [-1.9, 2.69, 8.57], [-3.8, 4.03, 8.41], [-3.8, 1.35, 8.42], [-3.8, 0.0, 10.36], [-1.9, 1.33, 10.37], [-1.9, 4.05, 10.37], [-1.9, 2.69, 12.24], [-3.8, 4.03, 12.24], [-3.8, 1.34, 12.24], [-3.8, 5.37, 14.11], [-1.89, 1.33, 14.13], [-1.9, 4.04, 14.13], [-1.89, 2.68, 15.97], [-3.8, 4.01, 16.0], [-3.8, 1.36, 16.0], [-3.8, 5.37, 17.77], [-1.92, 1.37, 17.96], [-1.92, 3.99, 17.96], [-7.6, 0.0, 6.63], [-5.7, 1.43, 6.52], [-5.7, 3.95, 6.52], [-5.7, 2.69, 8.57], [-7.6, 4.03, 8.41], [-7.6, 1.35, 8.42], [-0.0, 0.0, 10.36], [-5.7, 1.33, 10.37], [-5.7, 4.05, 10.37], [-5.7, 2.69, 12.24], [-7.6, 4.03, 12.24], [0.0, 1.34, 12.24], [-0.0, 5.37, 14.14], [-5.71, 1.33, 14.13], [-5.71, 4.04, 14.13], [-5.71, 2.68, 15.98], [-0.0, 4.04, 16.08], [-0.0, 1.33, 16.08], [-7.6, 5.37, 17.91], [-5.68, 1.37, 17.96], [-5.68, 3.99, 17.96], [-3.18, 2.6, 31.88], [-3.27, 5.28, 28.01], [-3.81, 2.61, 24.34], [-3.81, 5.34, 20.8], [-6.98, 5.28, 31.88], [-7.07, 2.59, 28.01], [-7.6, 5.3, 24.26], [-0.0, 2.66, 20.49]], "relaxed_positions_A": [[-3.8, 0.0, 6.63], [-1.9, 1.43, 6.52], [-1.9, 3.95, 6.52], [-1.9, 2.69, 8.57], [-3.8, 4.03, 8.41], [-3.8, 1.35, 8.42], [-3.8, 0.0, 10.36], [-1.9, 1.33, 10.37], [-1.9, 4.05, 10.37], [-1.9, 2.69, 12.24], [-3.8, 4.03, 12.24], [-3.8, 1.34, 12.24], [-3.8, 5.37, 14.12], [-1.9, 1.34, 14.15], [-1.89, 4.03, 14.15], [-1.89, 2.69, 16.0], [-3.8, 4.0, 16.04], [-3.8, 1.37, 16.04], [-3.8, 5.37, 17.77], [-1.93, 1.36, 18.0], [-1.92, 4.01, 18.0], [-7.6, 0.0, 6.63], [-5.7, 1.43, 6.52], [-5.7, 3.95, 6.52], [-5.7, 2.69, 8.57], [-7.6, 4.03, 8.41], [-7.6, 1.35, 8.42], [-0.0, 0.0, 10.36], [-5.7, 1.33, 10.37], [-5.7, 4.05, 10.37], [-5.7, 2.69, 12.24], [-7.6, 4.03, 12.24], [0.0, 1.34, 12.24], [-0.0, 5.37, 14.14], [-5.71, 1.34, 14.15], [-5.71, 4.03, 14.15], [-5.71, 2.69, 16.0], [-0.0, 4.04, 16.11], [-0.0, 1.33, 16.11], [-7.6, 5.37, 17.91], [-5.68, 1.36, 18.0], [-5.68, 4.01, 18.0], [-3.42, 2.64, 32.0], [-3.51, 5.32, 28.13], [-3.64, 2.64, 24.54], [-3.82, 5.34, 20.75], [-7.22, 5.33, 32.0], [-7.31, 2.63, 28.13], [-7.45, 5.33, 24.47], [-0.01, 2.66, 20.53]], "largest_force_eV_per_A": 0.033}, "run_times": ["structure search with the learned potential PET-MAD and D3 (50 atoms): 116 s on 16 vCPUs (AMD EPYC).", "r²SCAN+rVV10 relaxation of a slab in our DFT code, 2 runs (8 to 50 atoms): 20 to 518 s each on 16 vCPUs (AMD EPYC).", "r²SCAN+rVV10 single point of a slab in our DFT code, 2 runs (8 to 50 atoms): 15 to 546 s each on 16 vCPUs (AMD EPYC).", "r²SCAN+rVV10 relaxation of a slab in our DFT code (42 atoms): 36 s on 16 vCPUs (AMD EPYC).", "r²SCAN+rVV10 single point of a slab in our DFT code (42 atoms): 23 s on 16 vCPUs (AMD EPYC)."]}